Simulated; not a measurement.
{"formula": "VRh2Zn", "space_group": "Pmmm", "property": "orbital make-up of the electronic states", "method": {"name": "r²SCAN, with Löwdin's projections of the states", "program": "our DFT code", "known_error": "In our tests on 61 crystals, our DFT code and VASP agreed within 0.05 eV on a centre and 1 point on a share nine times in ten, but another choice of orbitals often changes a share by 10 to 60% of itself, and typically moves a centre by 0.1 eV, or by 0.3 for an early metal's d and 0.7 for a metal's p."}, "notes": ["Our DFT code projects the states on free atoms' orbitals, made orthogonal by Löwdin's method, and our own script averages over energy, so counts and shares are approximate.", "A shell's centre is the mean energy of the middle 80% of its filled states, over all its element's atoms, and its marks are the means around their 10% and 90% points. Its count includes its share of the bonds, so a formally empty shell has one too.", "In our tests against measurement (in arXiv:1505.05245 and arXiv:2007.11150), r²SCAN put the d states of Zn and Cd 1.6 to 3.2 eV too high.", "Energies are from the Fermi level, and states are counted down to −12 eV, or −17 for V 3d and Zn 3d. A shell may have gaps between its marks, so its centre is a mean and needn't be a level. Weight in a distant band can pull a mark far out, and the centre too.", "Densities of states are of both spins, and are converged to about 5%, except beside narrow peaks and in dips. Those at the Fermi level are averaged over about 0.1 eV, so beside a steep edge they take in its tail.", "The rest of the states lies in shells that aren't named, such as most elements' outer s, or in no orbital, as between the atoms. Most metals' empty p shells aren't projected on, so their neighbours' counts and shares take in part of that weight.", "The remaining notes are on the crystal's structure and ground state.", "r²SCAN can give a metal moments that are too large, or that the real one lacks, and can choose the wrong order."], "structure": {"cell": {"a": 2.968, "b": 5.89, "c": 6.152}, "sites": [["V", "2m", 0, 0.2292, 0], ["Rh", "2s", 0.5, 0, 0.2611], ["Rh", "2t", 0.5, 0.5, 0.2329], ["Zn", "2n", 0, 0.2653, 0.5]], "relaxed_in": "r²SCAN", "starting_structure": "a calculated one from the Alexandria database"}, "values": {"filled_shells": {"V 3d": {"electrons_per_atom": 3.7, "centre_eV": -2.5, "lower_mark_eV": -4.7, "upper_mark_eV": -0.4}, "Rh 4d": {"electrons_per_atom": 8.5, "centre_eV": -3.06, "lower_mark_eV": -5.1, "upper_mark_eV": -1.3}, "Zn 3d": {"electrons_per_atom": 10.0, "centre_eV": -7.29, "lower_mark_eV": -7.6, "upper_mark_eV": -6.3}}, "states_at_the_fermi_level_per_eV_per_atom": 0.45, "mean_states_per_eV_per_atom_in_ranges_from_the_fermi_level": {"−1.5 to 0 eV": 0.64, "−0.3 to 0 eV": 0.57, "0 to 0.3 eV": 0.43, "0 to 1.5 eV": 0.96}, "shares_at_the_fermi_level_percent": {"Rh 4d": 46, "V 3d": 44, "the rest": 10}, "states_at_the_fermi_level_per_eV_per_atom_of_its_element": {"V 3d": 0.78, "Rh 4d": 0.41, "Zn 3d": 0.006}}, "ground_state": {"method": "r²SCAN", "program": "our DFT code", "energy_above_hull_meV_per_atom": 6, "magnetic_order": "antiferromagnetic"}, "notes_on_the_results": {"notes": ["Within 1.5 eV of the Fermi level the density of states, per eV and atom and averaged over about 0.1 eV, is highest (1.35) at +0.75 eV. Within 1.5 eV of the Fermi level it is lowest (0.41) at +0.10 eV.", "The remaining notes are on the crystal's structure and ground state.", "The crystal's relaxation began in space group P4/mmm with 4 atoms in the primitive cell, and didn't keep that symmetry.", "Against the structure on which the magnetic orders were first compared, the lowest one's relaxation shifts atoms by up to 0.12 Å."]}, "run_times": {"this_property": ["Our DFT code, r²SCAN single point with density of states (16 atoms, 216 k-points, 1,452-point k-mesh for the density of states, spin-polarised): 2.0 min on 16 vCPUs (AMD EPYC)."]}}